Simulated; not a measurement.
{"formula": "AlN", "crystal": "AlN", "space_group": "P6_3mc", "property": "how much a point defect lowers the lattice thermal conductivity", "of": {"defect": "O between the atoms", "charge": 0, "unpaired_electrons": 0, "masses_amu": {"O": 16.0}, "1e20_per_cm3_as_percent_of_the_atoms": 0.1}, "series": ["Defects between the atoms in AlN, at a charge of 0, as scatterers of heat", "O between the atoms in AlN, at each charge, as a scatterer of heat", "O between the atoms in different crystals, at a charge of 0, as a scatterer of heat"], "method": {"programs": "VASP 6.6.1 for the forces, phono3py 4.13 for three-phonon scattering and the Boltzmann equation, FourPhonon 1.3 for four-phonon scattering, and our own scripts for the sum over the three lowest branches, isotope scattering (by Tamura's formula), relaxations, force constants and T-matrix", "steps": ["The defect's spin and starting structure were taken from a separate search of ours in VASP, among several structures. By that search's energies in r²SCAN, set against HSE06's band edges, this is its stable charge for Fermi levels from 1.89 to 3.35 eV above the valence-band top, in a gap of 5.6 eV.", "It was relaxed in r²SCAN in supercells of 72 and 192 sites, and from r²SCAN's structure in HSE06 and in PBEsol in 72, each at that method's own lattice constants. Since one k-point can distort a defect in the small supercell, r²SCAN relaxed it there with 3 symmetric ones, and the force that one alone then leaves was taken out of the other two methods' relaxations. Its distances and stretching constants are given for the large supercell in r²SCAN, and for the small one in the other two.", "In each of those, force constants were calculated for the guest and its first neighbours, and for any far-moved or spin-bearing atoms and their neighbours, by moves of ±0.02 Å, with symmetry used for equivalent atoms. In r²SCAN's small supercell that was done for the nearest 16 atoms, out to about the second neighbours, and every method takes the outer ones' part from there. HSE06 and PBEsol take the change from the small supercell to the large one from r²SCAN. Further out, to about 9 Å, the change in the force constants comes from the defect's strain and the pure crystal's third-order constants.", "Each phonon's rate of scattering is the T-matrix's, which holds to all orders for one defect in an endless crystal (after Mingo and others, 2010). It's averaged over the defect's orientations, multiplied by the concentration, and added to the phonon's other rates. A rate that is given for a frequency is a weighted mean over the phonons within about 12% of it, each scaled to it as the fourth power (or within about 20% and as the square, for the pure crystal's). So near a sharp resonance it can be far from the rate at that very frequency. Mass and bonds interfere, so their separate parts don't add up to the whole. A resonance here is a frequency at which one scattering channel's phase shift rises through an odd multiple of π/2, where that channel scatters as strongly as it can. It may be sharp or very broad, and is counted only if the shift goes on by at least 0.1π before it falls back. The shifts are found with the crystal's spectrum smoothed over about 0.2% of its highest frequency, so a resonance that needs a sharper feature of that spectrum, such as a flat band's edge, isn't counted. In 200 tests on coarser grids of frequencies and wavevectors, 96% gave the same result within 3%. In the others the lowest resonance moved by up to 60%, or was found on only one grid.", "The pure crystal was relaxed in each method, at 0 K and with no thermal expansion. HSE06's was relaxed in r²SCAN with the hybrid's change in the forces and stress added, as found in a supercell of 72 atoms.", "Its harmonic force constants come from moving each atom by ±0.02 Å, in r²SCAN in a supercell of 192 atoms. HSE06's and PBEsol's are those, plus the method's own difference from r²SCAN in 72 atoms. Each supercell has one k-point, away from Γ, and a cutoff of 420 eV. The dipoles' long-range part has VASP's Born charges in PBEsol, and the electronic permittivity in r²SCAN from our DFT code. It's multiplied by 1.01 in HSE06 and 0.92 in PBEsol, as fitted to their distant force constants.", "Its third- and fourth-order constants were fitted to the forces in small, randomly shaken supercells, in r²SCAN and in PBEsol. HSE06 has no fit of its own. It takes r²SCAN's, with the third order multiplied by 0.99, the ratio of the two methods' cubic forces in one shaken supercell.", "The conductivity is the lattice's alone, with three-phonon, four-phonon and natural isotope scattering, and is a mean over directions unless one is named. Relaxation times were summed over a mesh of 10,625 wavevectors, except in the three lowest branches, which our own script summed over 6,000 distinct ones that crowd towards Γ. There the three- and four-phonon rates are interpolated, with the three-phonon ones near Γ calculated on meshes two and four times as fine. For longer waves than were calculated, both are taken to fall as the square of the frequency. What the full solution of the Boltzmann equation adds to the relaxation times' result was taken from a mesh of 2,025 wavevectors, and the tunnelling between branches was added."], "known_error": "This method missed our pass mark against measurements at 300 K. For 11 impurities that give few free carriers, r²SCAN's added thermal resistivity is typically off by a factor of 1.6, either way, where the mark was 1.5. The worst three are off by 2.5 to 3, and the conductivity itself typically by 22%. Of 21 pairs of their samples that differ clearly, 15 are in the right order. A twelfth impurity gave no result. No interstitial is in that check. The change in the force constants is cut off beyond the nearest atoms, in every method alike. Against r²SCAN's own forces for a frozen sound wave, on ten dopants, that put the bonds' part of the scattering off by about 10% in the middle of the acoustic band, and by a typical factor of 1.5 (2.7 at worst) at the lowest frequencies tested, either way. Against published calculations of 12 defects, r²SCAN's added resistivity is within 40% for nine. For three shallow dopants it's about two to four times smaller than theirs, which we haven't explained."}, "results": {"r²SCAN": {"mean_conductivity_at_300_K_W_per_m_K": {"pure": 339, "1e17 per cm³": 339, "1e18 per cm³": 334, "1e19 per cm³": 301, "1e20 per cm³": 186, "1e21 per cm³": 70.8}, "defects_per_cm3_that_lower_it_by": {"a tenth": 8.5e+18, "half": 1.3e+20}, "with_1e20_defects_per_cm3": {"fall_at_300_K_percent": 45, "added_thermal_resistivity_at_300_K_m_K_per_kW": 2.4, "conductivity_at_300_K_with_part_of_the_scattering_W_per_m_K": {"the change of the bonds alone, as if the guest had no mass": 214}, "other_conductivities_W_per_m_K": {"across c, at 300 K": {"pure": 347, "with_defects": 192}, "along c, at 300 K": {"pure": 324, "with_defects": 175}, "at 200 K": {"pure": 724, "with_defects": 285}, "at 400 K": {"pure": 219, "with_defects": 140}, "at 600 K": {"pure": 129, "with_defects": 95.2}, "with boundaries that limit free paths to 20 nm, at 300 K": {"pure": 36.8, "with_defects": 30.4}, "with boundaries that limit free paths to 100 nm, at 300 K": {"pure": 103, "with_defects": 66.7}, "with boundaries that limit free paths to 1000 nm, at 300 K": {"pure": 227, "with_defects": 118}}, "below_which_half_of_the_heat_is_carried_by_relaxation_times_at_300_K": {"frequency_THz": {"pure": 5.4}, "free_path_nm": {"pure": 280}}, "mean_scattering_rates_of_phonons_at_300_K_per_ns": {"2 THz": {"by_the_defects": 0.43, "by_their_bonds_alone": 0.37, "in_the_pure_crystal": 3.2}, "3 THz": {"by_the_defects": 2.6, "by_their_bonds_alone": 2.0, "in_the_pure_crystal": 7.0}, "4 THz": {"by_the_defects": 14, "by_their_bonds_alone": 7.3, "in_the_pure_crystal": 13}, "6 THz": {"by_the_defects": 120, "by_their_bonds_alone": 73, "in_the_pure_crystal": 32}, "8 THz": {"by_the_defects": 93, "by_their_bonds_alone": 82, "in_the_pure_crystal": 63}, "12 THz": {"by_the_defects": 55, "by_their_bonds_alone": 49, "in_the_pure_crystal": 150}}}, "lowest_resonance": {"frequency_THz": 5.0}, "the_guest's_neighbours": [{"to": "1 N", "distance_Å": 1.47, "stretching_constant_eV_per_Å2": 22.2}, {"to": "1 Al", "distance_Å": 1.73, "stretching_constant_eV_per_Å2": 18.0}, {"to": "1 Al", "distance_Å": 1.82, "stretching_constant_eV_per_Å2": 10.6}, {"to": "1 N", "distance_Å": 2.36, "stretching_constant_eV_per_Å2": 4.7}], "principal_stiffnesses_against_moving_that_atom_alone_eV_per_Å2": {"O": [3.2, 19.1, 45.7]}}, "HSE06": {"mean_conductivity_at_300_K_W_per_m_K": {"pure": 334, "1e17 per cm³": 334, "1e18 per cm³": 329, "1e19 per cm³": 296, "1e20 per cm³": 183, "1e21 per cm³": 68.5}, "defects_per_cm3_that_lower_it_by": {"a tenth": 8.4e+18, "half": 1.3e+20}, "with_1e20_defects_per_cm3": {"fall_at_300_K_percent": 45, "added_thermal_resistivity_at_300_K_m_K_per_kW": 2.5, "conductivity_at_300_K_with_part_of_the_scattering_W_per_m_K": {"the change of the bonds alone, as if the guest had no mass": 209}, "other_conductivities_W_per_m_K": {"across c, at 300 K": {"pure": 342, "with_defects": 188}, "along c, at 300 K": {"pure": 320, "with_defects": 172}, "at 200 K": {"pure": 712, "with_defects": 276}, "at 400 K": {"pure": 216, "with_defects": 138}, "at 600 K": {"pure": 127, "with_defects": 93.9}, "with boundaries that limit free paths to 20 nm, at 300 K": {"pure": 36.8, "with_defects": 30.4}, "with boundaries that limit free paths to 100 nm, at 300 K": {"pure": 102, "with_defects": 66.3}, "with boundaries that limit free paths to 1000 nm, at 300 K": {"pure": 224, "with_defects": 116}}, "below_which_half_of_the_heat_is_carried_by_relaxation_times_at_300_K": {"frequency_THz": {"pure": 5.3}, "free_path_nm": {"pure": 280}}, "mean_scattering_rates_of_phonons_at_300_K_per_ns": {"2 THz": {"by_the_defects": 0.49, "by_their_bonds_alone": 0.42, "in_the_pure_crystal": 3.3}, "3 THz": {"by_the_defects": 3.0, "by_their_bonds_alone": 2.4, "in_the_pure_crystal": 7.1}, "4 THz": {"by_the_defects": 16, "by_their_bonds_alone": 8.6, "in_the_pure_crystal": 14}, "6 THz": {"by_the_defects": 120, "by_their_bonds_alone": 76, "in_the_pure_crystal": 32}, "8 THz": {"by_the_defects": 93, "by_their_bonds_alone": 80, "in_the_pure_crystal": 65}, "12 THz": {"by_the_defects": 53, "by_their_bonds_alone": 48, "in_the_pure_crystal": 150}}}, "lowest_resonance": {"frequency_THz": 5.0}, "the_guest's_neighbours": [{"to": "1 N", "distance_Å": 1.45, "stretching_constant_eV_per_Å2": 26.7}, {"to": "1 Al", "distance_Å": 1.74, "stretching_constant_eV_per_Å2": 17.4}, {"to": "1 Al", "distance_Å": 1.83, "stretching_constant_eV_per_Å2": 9.9}, {"to": "1 N", "distance_Å": 2.37, "stretching_constant_eV_per_Å2": 4.9}], "principal_stiffnesses_against_moving_that_atom_alone_eV_per_Å2": {"O": [3.2, 20.0, 48.9]}}, "PBEsol": {"mean_conductivity_at_300_K_W_per_m_K": {"pure": 308, "1e17 per cm³": 308, "1e18 per cm³": 304, "1e19 per cm³": 273, "1e20 per cm³": 167, "1e21 per cm³": 62.6}, "defects_per_cm3_that_lower_it_by": {"a tenth": 8.4e+18, "half": 1.3e+20}, "with_1e20_defects_per_cm3": {"fall_at_300_K_percent": 46, "added_thermal_resistivity_at_300_K_m_K_per_kW": 2.7, "conductivity_at_300_K_with_part_of_the_scattering_W_per_m_K": {"the change of the bonds alone, as if the guest had no mass": 193}, "other_conductivities_W_per_m_K": {"across c, at 300 K": {"pure": 314, "with_defects": 171}, "along c, at 300 K": {"pure": 297, "with_defects": 159}, "at 200 K": {"pure": 644, "with_defects": 249}, "at 400 K": {"pure": 201, "with_defects": 127}, "at 600 K": {"pure": 118, "with_defects": 87.0}, "with boundaries that limit free paths to 20 nm, at 300 K": {"pure": 35.5, "with_defects": 29.3}, "with boundaries that limit free paths to 100 nm, at 300 K": {"pure": 97.6, "with_defects": 63.2}, "with boundaries that limit free paths to 1000 nm, at 300 K": {"pure": 211, "with_defects": 110}}, "below_which_half_of_the_heat_is_carried_by_relaxation_times_at_300_K": {"frequency_THz": {"pure": 5.2}, "free_path_nm": {"pure": 260}}, "mean_scattering_rates_of_phonons_at_300_K_per_ns": {"2 THz": {"by_the_defects": 0.53, "by_their_bonds_alone": 0.45, "in_the_pure_crystal": 3.7}, "3 THz": {"by_the_defects": 3.5, "by_their_bonds_alone": 2.5, "in_the_pure_crystal": 7.8}, "4 THz": {"by_the_defects": 23, "by_their_bonds_alone": 9.4, "in_the_pure_crystal": 15}, "6 THz": {"by_the_defects": 110, "by_their_bonds_alone": 92, "in_the_pure_crystal": 36}, "8 THz": {"by_the_defects": 91, "by_their_bonds_alone": 73, "in_the_pure_crystal": 70}, "12 THz": {"by_the_defects": 52, "by_their_bonds_alone": 48, "in_the_pure_crystal": 180}}}, "lowest_resonance": {"frequency_THz": 4.7}, "the_guest's_neighbours": [{"to": "1 N", "distance_Å": 1.47, "stretching_constant_eV_per_Å2": 20.9}, {"to": "1 Al", "distance_Å": 1.75, "stretching_constant_eV_per_Å2": 16.5}, {"to": "1 Al", "distance_Å": 1.84, "stretching_constant_eV_per_Å2": 9.6}, {"to": "1 N", "distance_Å": 2.36, "stretching_constant_eV_per_Å2": 4.2}], "principal_stiffnesses_against_moving_that_atom_alone_eV_per_Å2": {"O": [3.0, 17.9, 42.6]}}}, "agreement": "At 300 K, 1e20 of these defects per cm³ lower the mean conductivity by 45% in r²SCAN, 45% in HSE06 and 46% in PBEsol. So the methods agree closely on the added resistivity, whose largest value is 1.13 times the smallest. The lowest resonance is at 5.0 THz in r²SCAN, 5.0 THz in HSE06 and 4.7 THz in PBEsol.", "structure": {"host": {"cell_in_Å": {"r²SCAN": {"a": 3.105, "c": 4.976}, "HSE06": {"a": 3.104, "c": 4.975}, "PBEsol": {"a": 3.113, "c": 4.982}}, "sites_in_r²SCAN": [["Al", "2b", 0.3333, 0.6667, 0.0017], ["N", "2b", 0.3333, 0.6667, 0.3833]], "starting_structure": "a measured one from the Crystallography Open Database"}, "the_guest's_place_in_r²SCAN_as_fractions_of_the_cell": [0.447, 0.555, 0.239], "nearby_atoms_in_r²SCAN_in_Å_from_the_guest_with_x_along_a_and_y_in_the_plane_of_a_and_b": [["O", 0.0, 0.0, 0.0], ["N", -0.67, 0.38, 1.25], ["Al", -0.47, 0.27, -1.65], ["Al", 1.06, -0.61, 1.35], ["N", 1.13, -0.66, -1.96], ["Al", -0.56, 2.21, 1.42], ["Al", -2.2, -0.63, 1.42], ["N", 2.6, 0.29, 0.73], ["N", 1.04, -2.4, 0.73], ["Al", 1.04, -2.37, -1.19], ["Al", 2.57, 0.28, -1.19], ["N", -0.53, 2.12, -1.84], ["N", -2.1, -0.6, -1.84], ["N", 1.01, 2.98, 0.73], ["N", -2.08, -2.37, 0.73], ["Al", 1.01, 2.97, -1.18], ["Al", -2.07, -2.37, -1.18]]}, "notes": {"on all the methods": ["These values are for this defect alone, spread at random, with no clusters or precipitates. The higher concentrations may be far more than the crystal can dissolve.", "Spin–orbit coupling is left out.", "In r²SCAN, the added resistivity at 1e20 per cm³ changes by 1.7% without the finest mesh of wavevectors, by relaxation times, and by 0.43% if the second neighbours' own force constants come from the strain alone.", "The pure crystal's own force constants and scattering rates were calculated once beforehand, in 203 core-hours, which the runs below leave out."]}, "run_times": ["r²SCAN relaxation in VASP, 2 runs (73 to 193 atoms): 414 to 690 s each on 32 vCPUs (Intel Xeon).", "r²SCAN relaxation in VASP (73 atoms): 79 s on 16 vCPUs (AMD EPYC).", "r²SCAN force constants in VASP (73 atoms): 2,148 s on 16 vCPUs (AMD EPYC).", "the change in the force constants, and the supercell's stability, 4 runs: 1 to 3 s each on 4 vCPUs (AMD EPYC).", "r²SCAN force constants in VASP, 4 runs (193 atoms): 630 to 2,814 s each on 32 vCPUs (AMD EPYC, Intel Xeon).", "the T-matrix, and the Boltzmann equation in phono3py, 3 runs: 209 to 260 s each on 16 vCPUs (AMD EPYC).", "the scattering's phase shifts, for any resonances, 3 runs: 64 to 70 s each on 16 vCPUs (AMD EPYC, Intel Xeon).", "HSE06 relaxation in VASP (73 atoms): 402 s on 16 vCPUs (AMD EPYC).", "HSE06 force constants in VASP, 2 runs (73 atoms): 1,181 to 2,852 s each on 16 vCPUs (AMD EPYC).", "PBEsol relaxation in VASP (73 atoms): 163 s on 16 vCPUs (AMD EPYC).", "PBEsol force constants in VASP (73 atoms): 628 s on 16 vCPUs (AMD EPYC)."]}